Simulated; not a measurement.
{"formula": "Cs2KPaS4", "space_group": "P2/m", "property": "Bader charges", "method": {"name": "r²SCAN+rVV10, with Bader's analysis of the density", "program": "our DFT code", "known_error": "In our tests on over 100 crystals, our DFT code's and VASP's mean charges of an element differed by 0.01 e in the median, and by about 0.3 e at most, in perchlorates, where our DFT code's match a calculation with all the electrons."}, "notes": ["Sites are numbered by element in the order of the structure's list, and are given only where an element's atoms differ by 0.05 e or more.", "A Bader charge is not an oxidation state: in a salt it's usually smaller, and in an alloy it also counts how the atoms share the space.", "Our own script averages the atoms' charges, and gives any maximum of the density on a bond between two like atoms of a non-metal or metalloid to those atoms.", "The values leave out spin–orbit coupling.", "The remaining notes are on the crystal's structure and ground state.", "Few compounds of Pa have been made, so a missing competing phase is likelier than usual.", "The gap in r²SCAN+rVV10 is typically 20 to 30% too narrow, by our tests.", "With spin–orbit coupling a gap in r²SCAN+rVV10 is usually too narrow, so it needn't be nearer the real one than the gap without."], "structure": {"cell": {"a": 7.636, "b": 4.221, "c": 8.289, "beta": 107.1}, "sites": [["Cs", "1a", 0, 0, 0], ["Cs", "1e", 0.5, 0.5, 0], ["K", "1f", 0, 0.5, 0.5], ["Pa", "1g", 0.5, 0, 0.5], ["S", "2m", 0.2877, 0, 0.6868], ["S", "2n", 0.3057, 0.5, 0.3176]], "relaxed_in": "r²SCAN+rVV10", "starting_structure": "a calculated one from the Alexandria database"}, "values": {"mean_charges_e": {"Cs": 0.79, "K": 0.8, "Pa": 2.35, "S": -1.18}, "charges_of_unlike_sites_e": {"Cs1": 0.82, "Cs2": 0.77, "S1": -1.16, "S2": -1.21}, "mean_basin_volumes_Å3": {"Cs": 38.6, "K": 20.5, "Pa": 19.5, "S": 34.4}}, "ground_state": {"method": "r²SCAN+rVV10", "program": "our DFT code", "energy_above_hull_meV_per_atom": 0, "magnetic_order": "none"}, "run_times": {"this_property": ["Our DFT code, r²SCAN+rVV10 single point with Bader charges (8 atoms, 144 k-points): 61 s on 4 vCPUs (Intel Xeon)."]}}